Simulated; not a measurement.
{"formula": "Ta2CS2", "space_group": "R-3m", "property": "Seebeck coefficient against doping and temperature", "of": {"carriers": "electrons"}, "method": {"name": "Boltzmann equation at a constant relaxation time, on r²SCAN's bands with spin–orbit coupling and without rVV10", "program": "The DFT code and BoltzTraP2 26.3.1", "known_error": "In our tests on six undoped semimetals at 300 K, it had the wrong sign in four, and missed the measured coefficients by 9 to 177 μV/K. In later tests with the DFT code on ScAs and WSi₂, whose bands overlap by over 1 eV, it had the right signs, and missed their small coefficients by up to 7 μV/K. Our only test on a doped crystal whose bands overlap by over 0.1 eV in r²SCAN was Cu₃SbSe₄, which is really a semiconductor, and there it missed measured coefficients by up to 340 μV/K. Our checks add no k-points between the lines that a note describes, so a value can occasionally be off by several times what they show, above all where many bands cross near an edge, as in a supercell."}, "notes": ["Each mass is that of one parabolic band with as many electrons and the same conductivity or Seebeck coefficient. Those are of the electrons alone, and count the undoped crystal's own among them.", "The values without an axis are for grains of all orientations side by side.", "While one sign of carrier conducts, the coefficient depends on how the relaxation time changes with energy, and not on its length. The second set of values has scattering in proportion to the density of states, which in doped crystals missed measurements by more, nearly always falling short, and sometimes had the wrong sign. Among undoped semimetals it had the measured sign in CoSi, NbP, NbAs, TaAs and ScAs, but on r²SCAN's bands not in Fe₂VAl.", "Doping only moves the Fermi level in the static crystal's bands, which is crude at 10²¹ per cm³. Phonon drag and polarons are left out, and whether the crystal can be so doped or so heated isn't calculated."], "caution": "Some of these results are doubtful; see the notes after them.", "values": {"net_doping_per_cm3": [1e+18, 1e+19, 1e+20, 1e+21], "seebeck_coefficient_microvolt_per_K": {"300 K": [-11, -11, -11, -8], "600 K": [-17, -17, -17, -14], "900 K": [-21, -21, -21, -18]}, "seebeck_coefficient_with_scattering_by_density_of_states_microvolt_per_K": {"300 K": [6, 5, 4, -10], "600 K": [3, 3, 2, -7], "900 K": [1, 1, 0, -5]}, "seebeck_coefficient_by_axis_microvolt_per_K": {"a": {"300 K": [-12, -12, -11, -8], "600 K": [-19, -19, -18, -15], "900 K": [-23, -23, -23, -20]}, "c": {"300 K": [6, 6, 6, 6], "600 K": [10, 10, 10, 10], "900 K": [15, 15, 15, 14]}}, "conductivity_over_relaxation_time_1e18_per_ohm_m_s": {"300 K": [350, 350, 350, 380], "600 K": [350, 350, 350, 370], "900 K": [340, 340, 340, 360]}, "conductivity_over_relaxation_time_by_axis_1e18_per_ohm_m_s": {"a": {"300 K": [500, 500, 510, 540], "600 K": [500, 500, 500, 530], "900 K": [490, 490, 490, 520]}, "c": {"300 K": [48, 48, 47, 46], "600 K": [48, 48, 48, 46], "900 K": [48, 48, 48, 46]}}, "undoped_seebeck_coefficient_microvolt_per_K": {"300 K": -11, "600 K": -17, "900 K": -21}, "undoped_seebeck_coefficient_with_scattering_by_density_of_states_microvolt_per_K": {"300 K": 6, "600 K": 3, "900 K": 1}, "undoped_seebeck_coefficient_by_axis_microvolt_per_K": {"a": {"300 K": -12, "600 K": -19, "900 K": -23}, "c": {"300 K": 6, "600 K": 10, "900 K": 15}}, "undoped_conductivity_over_relaxation_time_1e18_per_ohm_m_s": {"300 K": 350, "600 K": 350, "900 K": 340}, "undoped_conductivity_over_relaxation_time_by_axis_1e18_per_ohm_m_s": {"a": {"300 K": 500, "600 K": 500, "900 K": 490}, "c": {"300 K": 48, "600 K": 48, "900 K": 48}}, "undoped_carriers_of_each_sign_per_cm3": {"300 K": 2e+21, "600 K": 2e+21, "900 K": 2.1e+21}, "fermi_level_above_the_conduction_band_bottom_eV": {"300 K": [0.41, 0.41, 0.42, 0.47], "600 K": [0.41, 0.41, 0.41, 0.47], "900 K": [0.4, 0.4, 0.41, 0.46]}, "conductivity_mass_in_electron_masses": {"300 K": [0.3, 0.3, 0.3, 0.34], "600 K": [0.31, 0.31, 0.32, 0.35], "900 K": [0.34, 0.34, 0.34, 0.37]}, "seebeck_mass_in_electron_masses": {"300 K": [1.4, 1.4, 1.4, 1.3], "600 K": [1.3, 1.3, 1.3, 1.2], "900 K": [1.3, 1.3, 1.3, 1.2]}, "highest_power_factor_over_relaxation_time_1e10_W_per_m_K2_s": {"300 K": 4.1, "600 K": 11, "900 K": 16}, "doping_at_that_power_factor_per_cm3": {"300 K": 1e+17, "600 K": 1e+17, "900 K": 1e+17}, "seebeck_coefficient_at_that_power_factor_microvolt_per_K": {"300 K": -11, "600 K": -17, "900 K": -21}, "overlap_of_these_bands_eV": 1.24}, "structure": {"cell": {"a": 3.276, "c": 25.737}, "sites": [["Ta", "6c", 0, 0, 0.3792], ["C", "3a", 0, 0, 0], ["S", "6c", 0, 0, 0.2251]], "relaxed_in": "r²SCAN+rVV10", "starting_structure": "a calculated one from the Materials Project"}, "ground_state": {"method": "r²SCAN+rVV10", "program": "dft", "energy_above_hull_meV_per_atom": 15, "magnetic_order": "none"}, "notes_on_the_results": {"notes": ["The undoped crystal's own electrons and holes change the coefficient by 10 μV/K or more up to 10²¹ per cm³ at 300 K, up to 10²¹ at 600 K and up to 10²¹ at 900 K, and the second set's often at heavier doping and lower temperature too. Those values hang on the overlap, and on giving electrons and holes the same relaxation time. r²SCAN can close a real gap.", "The bands have an overlap of 1.24 eV, against an overlap of 1.31 eV without spin–orbit coupling. A narrow gap or an overlap can change much with the method, and these results with it.", "Within 0.3 eV of their bottom, the conduction bands have minima at the zone-boundary point k = (0, 0, 1.5) (one valley) and at a point near k = (0.13, 0.13, 1.5) (6 valleys, 0.09 eV higher). Here k is in the reciprocal axes of the conventional cell. Valleys with a barrier of under 15 meV between them count as one. Where two bands cross, the interpolation can make the crossing look like a valley.", "The sums count the calculated bands' states within 1.2 eV of the band edges, with BoltzTraP2's limit on the Fermi function's argument (fd._FD_XMAX) set to 60. For the second set, our script finds the mean squared velocity at each energy in bins of 0.005 meV, on up to eight randomly shifted k-meshes.", "BoltzTraP2 interpolated the bands from 2,826 k-points that symmetry leaves distinct, and misses further points in and around the overlap by about 4 meV. The crystal's lattice planes lie up to 8.6 Å apart, so each k-point near a band edge was put on a line of 16 across the zone, at right angles to those planes. As a check, the sums were repeated with lines of half as many, and with a Fourier series that is smoother from one line to the next, and on a coarser mesh of the interpolated bands, each time with other random shifts. That changes the given tables of Seebeck coefficients and conductivities by 2% or less, with a coefficient's size taken as at least 86 μV/K and at most 500.", "If the real crystal has a gap, even HSE06 may leave it too narrow or closed, since the structure was relaxed without one, which can move the bonds that set it.", "The undoped values hang on the overlap, and the coefficient above all on the assumption that electrons and holes have the same relaxation time. At 300, 600 and 900 K the two sets disagree even in its sign, so the bands alone don't settle it.", "The highest power factor is sought among the dopings of 10¹⁷ to 10²¹ per cm³ that give the coefficient the carriers' own sign, and leave the Fermi level within 0.5 eV of the overlap. At 300, 600 and 900 K it is still rising at one of those limits. At 300, 600 and 900 K its coefficient is under 100 μV/K in size, so the carriers' own conduction of heat would leave a poor thermoelectric.", "The remaining notes are on the crystal's structure and ground state.", "The crystal lies 15 meV per atom above another structure of this formula, one from our own calculations in space group P3m1."]}, "run_times": {"this_property": ["r²SCAN single point, 2 runs (5 atoms): 4 s (121 k-points) and 10 s (1,250 k-points) on 4 vCPUs (AMD EPYC).", "r²SCAN single point with band energies (5 atoms, 675 k-points, bands at 276 k-points): 12 s on 4 vCPUs (AMD EPYC).", "r²SCAN+SOC single point with band energies, 4 runs (5 atoms, 784 k-points): from 7 s (bands at 66 k-points) to 13 s (bands at 287 k-points) on 16 vCPUs (AMD EPYC), summing to 42 s.", "r²SCAN+SOC single point with band energies, 9 runs (5 atoms, 784 k-points): from 58 s (bands at 245 k-points) to 74 s (bands at 244 k-points) on 4 vCPUs (Intel Xeon), summing to 9.9 min.", "BoltzTraP2, band interpolation and Boltzmann transport, 3 runs (5 atoms, 8 bands): from 1.9 min (1,546 irreducible k-points) to 4.0 min (2,826 irreducible k-points) on 16 vCPUs, summing to 9.8 min.", "BoltzTraP2, band interpolation and Boltzmann transport (5 atoms, 8 bands, 2,826 irreducible k-points): 2.5 min on 4 vCPUs (AMD EPYC).", "BoltzTraP2, band interpolation and search for valleys (5 atoms, 8 bands, 632 irreducible k-points): 38 s on 4 vCPUs (Intel Xeon).", "Together these used 3.7 vCPU-hours."]}}